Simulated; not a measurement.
{"step": "CH2C(CH2)NCHCHN* → CH2C(CH2)N* + CHCHN*", "face": "NiAl(100)", "about": "Part of a network of reactions for the thermal atomic layer deposition of NiAl on itself. The slab was cut from the crystal at rev-vdW-DF2's lattice (a = 2.881 Å), and is 8.6 Å thick, with its lowest 57% of atoms held and Al outermost. In rev-vdW-DF2 its surface energy is 26% above that of the lowest face that was tried, (110), at chemical potentials midway between those of the film's equilibria with its two neighbouring solids. In rev-vdW-DF2's tests of this slab with Cl, CO and an adatom, a finer k-mesh than the energies' moved an energy of adsorption by up to 0.02 eV (1.4%), a wider cell (where the site was the same) by 0.007 eV (0.4%), and more held layers by 0.03 eV (1.9%), where the percentages are of those energies' mean size.", "method": "Plane-wave PAW DFT in our DFT code. rev-vdW-DF2 made the structures and vibrations, from starts that learned potentials proposed, and r²SCAN+rVV10, optB88-vdW and RPBE are single points on those structures. optB88-vdW is close kin to rev-vdW-DF2, so their agreement shows little, and RPBE has no dispersion, so it binds large fragments too weakly. A star marks what is adsorbed. Each fragment is alone in its cell on a clean face, where a film that grows is crowded and rough. Energies are electronic, with no zero-point energy unless they say so. The slab is Al48Ni36, with its lowest 48 atoms held, in a cell of 1.00 nm² by 25 Å, with a dipole correction. Its k-mesh is 2×2 shifted for structures and 3×3 shifted for energies, which are extrapolated from a Gaussian smearing of 0.2 eV. Each energy had a search for lower electronic states. rev-vdW-DF2's also tested for a magnet, and the other methods have spin only where it found one. Wavenumbers are with the slab held still, so by the reduced mass the stretch of a bond to one of its atoms is too low, by up to about half where that atom is much the lighter. Reactants and products are each at their lowest found, and apart, from runs that aren't among those timed here. Atoms count as bonded within 1.22 times the sum of their covalent radii plus 0.1 Å, and hollows of different stacking aren't told apart.", "search": "The learned potential PET-MAD began 18 scans and 40 guesses with the bonds half made, and refined the lowest, which it also tried at 24 other places. Another learned potential climbed from 32 copies of the lowest tops. DFT tried 3 of the lowest paths, and a lower one may exist. Moves between sites and conformers are taken to be faster than the step. One calculator jumped between all these structures, which is the likely cause of any warning on its trajectory's energy.", "known_errors": ["Against 15 barriers of small molecules on Ru, Rh, Ir and NiAl, derived from measurements (three are those of functionals that match molecular beams, one of them RPBE), the mean absolute error was 0.41 eV (46% of the mean size) in rev-vdW-DF2, 0.50 (55%) in r²SCAN+rVV10, 0.35 (39%) in optB88-vdW and 0.16 (18%) in RPBE. On average rev-vdW-DF2 put the 7 from the gas 0.56 eV (77%) too low, the 5 splittings on the surface 0.29 eV (31%) too low and the 3 recombinations 0.28 eV (22%) too high. In rev-vdW-DF2, 29 differences between them of over 0.2 eV (0.87 on average) were 58% off, and 86% had the right sign. So rev-vdW-DF2 missed our pass mark (0.2 eV and 25%, with differences under 50% off and 85% right in sign). RPBE met it. Trends between faces are barely tested. No measured case had a halogen, a precursor or a large ligand, or was on Mo or a silicide.", "A random 162 steps were searched again on PET-MAD alone, about three times as hard and from another seed. In rev-vdW-DF2 its top was over 0.1 eV lower (about 14% of a typical barrier) in 24, and that much higher in 11. Only 10 of the lower ones were converged saddles that lead to the products, and those were at most 0.5 eV lower.", "As a test of the program alone, VASP made r²SCAN+rVV10 single points on the same structures for 1099 steps of smaller fragments without spin. Its barriers differed from our DFT code's by a mean 0.004 eV (0.6% of their mean size), and by at most 0.03."], "outcome": "The top is a saddle that was converged on DFT's forces, with a negative curvature along its mode. DFT relaxations from its two sides gave the structures before and after it. Those could stop at 0.05 eV/Å, so either may be a shelf and no true minimum.", "top_above_the_reactants_eV": {"rev-vdW-DF2": 1.24, "r²SCAN+rVV10": 1.37, "optB88-vdW": 1.15, "RPBE": 1.26, "range": "0.22 eV, 18% of their mean size (0.22 eV without RPBE)"}, "reaction_energy_eV": {"rev-vdW-DF2": -1.55, "r²SCAN+rVV10": -1.66, "optB88-vdW": -1.66, "RPBE": -1.61, "range": "0.11 eV, 7% of their mean size (0.11 eV without RPBE)", "signs": "agree"}, "rates": {"about": "By transition-state theory, at kT/h over the highest in free energy of the top and the two sides, with no tunnelling, diffusion or count of equivalent paths. Where two fragments meet, a constant is per site, and is to be multiplied by both coverages. The adsorbate's atoms vibrate harmonically on a rigid slab, with imaginary modes and those under 50 cm⁻¹ raised to that, which understates the entropy of what is loosely bound.", "°C": [200, 300, 400], "forward": {"rev-vdW-DF2_zero_point_change_to_the_top_eV": -0.11, "rev-vdW-DF2_prefactor_over_the_top_at_300_°C_per_s": "1.7e+13", "log10_rate_constant_per_s": {"rev-vdW-DF2": [1.1, 3.3, 4.9], "r²SCAN+rVV10": [-0.3, 2.1, 3.9], "optB88-vdW": [2.0, 4.1, 5.5], "RPBE": [0.9, 3.1, 4.7], "range": [2.3, 2.0, 1.6], "range_without_RPBE": [2.3, 2.0, 1.6]}}, "backward": {"rev-vdW-DF2_zero_point_change_to_the_top_eV": -0.05, "rev-vdW-DF2_prefactor_over_the_top_at_300_°C_per_s": "1.4e+13", "log10_rate_constant_per_s": {"rev-vdW-DF2": [-16.1, -11.0, -7.3], "r²SCAN+rVV10": [-18.7, -13.1, -9.2], "optB88-vdW": [-16.4, -11.2, -7.5], "RPBE": [-17.0, -11.7, -8.0], "range": [2.6, 2.1, 1.9], "range_without_RPBE": [2.6, 2.1, 1.9]}}}, "in_rev-vdW-DF2": {"apart": {"CH2C(CH2)NCHCHN*": "C to 1 Al (×4); N to 1 Al; N to 2 Al", "CH2C(CH2)N*": "C to 1 Al (×2); N to 2 Al", "CHCHN*": "C to 2 Al; N to 2 Al"}, "along_the_path": {"before": {"eV_against_the_top_on_the_structures_mesh": -1.02, "parting_N8–C9_Å": 1.47, "bonded": "C to 1 Al (×3); N to 1 Al; N to 2 Al"}, "top": {"eV_against_the_top_on_the_structures_mesh": 0.0, "parting_N8–C9_Å": 1.98, "bonded": "C to 1 Al (×3); N to 2 Al (×2)"}, "after": {"eV_against_the_top_on_the_structures_mesh": -1.19, "parting_N8–C9_Å": 3.04, "bonded": "C to 1 Al (×3); N to 2 Al (×2); C to 2 Al"}}, "at_the_top": {"bonds_to_the_slab_Å": {"C1–Al(s)": [2.1], "C5–Al(s)": [2.08], "N8–Al(s)": [1.9, 2.18], "C9–Al(s)": [2.03], "N13–Al(s)": [1.91, 1.91]}, "own_bonds_Å": {"C1–C4": 1.46, "C4–C5": 1.45, "C4–N8": 1.35, "C9–C11": 1.43, "C11–N13": 1.34}, "bader_charge_e": -3.78, "bader_charges_e": {"C1": -0.55, "C4": 0.45, "C5": -0.55, "N8": -1.48, "C9": -0.51, "C11": 0.5, "N13": -1.75}, "work_function_eV": {"clean": 4.22, "with_it": 3.92}, "largest_move_of_a_slab_atom_Å": 0.21, "wavenumbers_cm-1": "404i 141 160 172 215 273 331 361 371 384 393 430 475 545 658 671 680 714 795 855 883 918 925 997 1042 1066 1173 1250 1263 1314 1363 1409 1424 2941 2978 2994 3035 3055 3062", "structure_Å": "C1 0.00 0.00 2.12; H2 0.73 -0.52 2.75; H3 -0.06 1.06 2.37; C4 -1.27 -0.69 1.98; C5 -1.28 -2.14 2.07; H6 -0.47 -2.57 2.68; H7 -2.26 -2.57 2.32; N8 -2.35 -0.08 1.43; C9 -2.61 1.77 2.10; H10 -1.97 1.70 2.98; C11 -4.01 1.66 2.32; H12 -4.39 1.12 3.21; N13 -4.86 1.95 1.34; Al(s) 0.60 0.01 0.11; Al(s) -1.03 -2.51 0.05; Al(s) -3.40 -0.76 0.00; Al(s) -1.94 1.66 0.19; Al(s) -4.33 3.18 -0.04; Al(s) -5.88 0.93 0.08"}}, "run_times": ["a search for a fragment's poses with the learned potential PET-MAD (97 atoms): 1,009 s on 16 vCPUs (Intel Xeon).", "a search for a step's saddles with the learned potential PET-MAD (97 atoms): 934 s on 16 vCPUs (Intel Xeon).", "rev-vdW-DF2 search for a saddle and its ends in our DFT code, with the learned potential PET-MAD choosing the steps, 2 runs (97 atoms): 361 to 562 s each on 16 vCPUs (AMD EPYC, Intel Xeon).", "rev-vdW-DF2 relaxation of a slab in our DFT code (84 atoms): 53 s on 16 vCPUs (Intel Xeon).", "rev-vdW-DF2 single point on a slab in our DFT code, with a search for lower electronic states, 3 runs (84 to 97 atoms): 25 to 516 s each on 16 vCPUs (AMD EPYC, Intel Xeon).", "r²SCAN+rVV10 single point on a slab in our DFT code, with a search for lower electronic states, 2 runs (84 to 97 atoms): 120 to 214 s each on 16 vCPUs (AMD EPYC, Intel Xeon).", "optB88-vdW single point on a slab in our DFT code, with a search for lower electronic states, 2 runs (84 to 97 atoms): 37 to 113 s each on 16 vCPUs (AMD EPYC, Intel Xeon).", "RPBE single point on a slab in our DFT code, with a search for lower electronic states, 2 runs (84 to 97 atoms): 58 to 166 s each on 16 vCPUs (Intel Xeon).", "searches for saddles and their ends with a learned potential, and not DFT (97 atoms): 20 s on one shared H100.", "rev-vdW-DF2 force constants of an adsorbate by finite differences in our DFT code, 3 runs (97 atoms): 332 to 595 s each on 16 vCPUs (AMD EPYC, Intel Xeon)."]}